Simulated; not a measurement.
{"material": "amorphous Al₅₅Sc₃₅Si₁₀ oxide", "nominal_atomic_percent": {"Al": 21.57, "O": 60.78, "Sc": 13.73, "Si": 3.92}, "how_its_cells_were_made": "The learned potential PET-MAD-S 1.6 cooled 6 melts of about 102 atoms (starting temperature 3100 to 3600 K) at 68 to 80 K/ps, with its pressure corrected to DFT's, to 45% of their starting temperature, and then to 300 K in a few ps. VASP, in r²SCAN+rVV10 without spin, then relaxed each glass's atoms and volume at 0 K. Springs kept the hot anions from pairing. So fast a quench leaves more disorder than a real glass has, and the composition may really crystallise or unmix.", "cell": "Number 5 of 6. One cell's values scatter about the glass's.", "atoms_in_the_cell": {"Al": 22, "O": 62, "Sc": 14, "Si": 4}, "structure": {"method": "A learned potential's quench, last relaxed in r²SCAN+rVV10 by our DFT code.", "cubic_cell_side_angstrom": 10.596, "positions_angstrom": {"Al": [[1.39, 3.82, 4.33], [6.7, 4.4, 7.38], [0.16, 2.49, 2.14], [1.54, 7.59, 2.01], [5.57, 4.84, 4.33], [2.13, 0.17, 2.82], [4.53, 1.67, 0.38], [9.45, 0.8, 10.47], [1.26, 2.29, 7.07], [10.32, 0.87, 4.78], [3.16, 6.59, 4.73], [5.8, 4.0, 1.55], [4.43, 6.66, 1.01], [9.99, 5.35, 0.68], [4.45, 5.6, 8.65], [8.8, 8.77, 3.67], [5.4, 9.6, 0.98], [9.9, 6.18, 4.91], [6.66, 0.12, 9.22], [3.55, 3.16, 5.7], [7.41, 6.75, 5.44], [8.14, 0.45, 2.53]], "O": [[10.28, 2.46, 3.9], [10.12, 7.8, 4.26], [7.17, 5.69, 8.57], [4.82, 6.91, 7.56], [2.73, 5.87, 8.7], [1.93, 2.41, 5.29], [10.56, 10.04, 10.09], [6.48, 5.24, 5.85], [0.01, 1.06, 6.51], [3.56, 8.54, 4.81], [3.68, 0.51, 3.59], [4.19, 1.66, 6.51], [8.55, 8.04, 8.79], [5.94, 9.18, 9.93], [0.13, 3.61, 7.62], [0.09, 7.2, 0.96], [8.03, 3.31, 7.54], [5.1, 4.07, 8.05], [7.1, 10.55, 7.55], [8.95, 10.48, 4.15], [8.47, 5.54, 4.28], [9.66, 1.86, 9.15], [4.85, 6.45, 4.15], [3.96, 0.04, 0.67], [9.4, 1.37, 1.53], [6.8, 8.15, 6.54], [0.13, 6.56, 8.31], [1.89, 9.29, 1.8], [1.58, 3.68, 2.58], [1.85, 7.02, 3.6], [7.31, 7.93, 4.09], [9.14, 4.37, 9.66], [8.95, 6.63, 6.44], [2.12, 9.7, 6.65], [2.15, 8.76, 9.26], [6.35, 10.41, 2.27], [4.72, 9.58, 7.26], [5.22, 2.37, 1.78], [3.39, 2.85, 10.36], [2.64, 3.56, 7.32], [6.62, 4.52, 2.96], [5.16, 6.48, 10.04], [4.99, 8.11, 1.81], [7.99, 10.51, 10.32], [7.49, 1.93, 3.37], [4.97, 3.21, 4.61], [1.95, 1.21, 8.43], [9.68, 4.05, 1.84], [10.35, 8.75, 6.9], [8.73, 9.25, 1.98], [8.39, 6.29, 0.37], [0.96, 4.93, 0.01], [4.38, 5.01, 1.58], [1.43, 1.25, 1.58], [2.15, 6.98, 6.25], [6.74, 4.12, 0.11], [5.81, 10.24, 5.05], [1.08, 10.42, 4.2], [0.42, 4.95, 5.26], [2.68, 6.76, 0.93], [2.93, 4.77, 4.97], [5.48, 1.39, 9.51]], "Sc": [[0.63, 10.3, 7.92], [5.56, 1.44, 3.59], [1.46, 5.24, 7.15], [1.47, 6.84, 9.85], [9.09, 8.52, 0.2], [1.26, 8.57, 5.15], [3.9, 2.3, 8.38], [1.98, 10.33, 0.05], [6.36, 7.66, 8.63], [8.46, 3.73, 3.41], [2.56, 4.26, 0.96], [5.36, 8.48, 3.79], [3.63, 10.55, 5.6], [3.24, 8.2, 7.57]], "Si": [[6.2, 9.69, 6.55], [7.72, 5.15, 10.01], [9.37, 3.26, 8.43], [9.6, 7.54, 7.65]]}}, "density": {"method": "The volume that VASP's r²SCAN+rVV10 gave after the learned potential's quench.", "known_error": "It was 4% from the measured density (root mean square) in 45 oxide glasses and dense films.", "g_per_cm3": 3.25}, "thermal_conductivity": {"method": "Calculated by the harmonic theory of Allen and Feldman, in r²SCAN+rVV10 without spin, by our plane-wave PAW DFT code. That relaxed the cell's atoms again at its volume, to 0.003 eV/Å, and found its force constants by perturbation theory, at 500 eV and Γ. They were interpolated to 4×4×4 wavevectors, with the long-ranged forces of the Born charges. A mode's diffusivity sums its couplings to the others by the heat flux, and we gave that sum's delta function a Gaussian's standard deviation of 1.4 meV, which is four spacings of the lower half of the modes. The modes have Bose–Einstein statistics, and the structure is frozen at every temperature. Anharmonicity, the long free paths of sound waves, any electrons' heat and a film's interfaces are left out.", "known_error": "It usually reads low, and it failed its check on films. For about 55 bulk oxide glasses at room temperature, it gave a median 0.8 of the measured value, and 0.65 to 1.1 for eight in ten. About a quarter of those were measured as diffusivities, which we multiplied by our own heat capacities. For 19 oxide and nitride films the median was 0.8 too, but that range was 0.5 to 1.6, and it predicted the changes between one laboratory's films no better than assuming none. In–Zn and In–Ga–Zn oxides read 0.45 to 0.75, and no oxide of Hf or Zr could be checked. Other temperatures are nearly unchecked, and the cold values can be much lower still, as Si₃N₄'s was at 100 K.", "at_300_k_w_per_m_k": 1.26, "along_x_y_and_z_at_300_k_w_per_m_k": [1.27, 1.3, 1.2], "by_temperature_w_per_m_k": {"100 K": 0.535, "150 K": 0.811, "200 K": 1.01, "250 K": 1.15, "300 K": 1.26, "400 K": 1.39, "500 K": 1.46, "600 K": 1.5}}, "dielectric_response": {"method": "Perturbation theory in r²SCAN+rVV10 by our DFT code, on a shifted 2×2×2 mesh, with the ions' part from the harmonic modes at Γ. One soft mode can dominate that part in a cell.", "known_error": "These weren't themselves checked against measurements. In 356 oxide cells both constants were a median 2% above those of a method in VASP, whose static constant erred by about 25% against measured oxides. That one was 1.6 to 1.8 times too high for five of nine films with much La or Zr, and only 0.4 to 0.6 of the four highest measured constants, those of Nb₂O₅, SrTa₂O₆, LaLuO₃ and a bismuth borate.", "electronic_dielectric_constant": 3.22, "static_dielectric_constant": 11.0, "mean_born_charges_e": {"Al": 2.78, "O": -2.01, "Sc": 3.59, "Si": 3.26}}, "run_times": ["r²SCAN+rVV10 relaxation, perturbation theory with a field and Allen–Feldman sums in our DFT code (102 atoms): 500 s on 16 vCPUs (AMD EPYC)."]}